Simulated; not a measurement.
{"formula": "CaBiO2Cl", "space_group": "P2_1/m", "property": "a calculation that gave no result", "of": {"calculation": "a search for hops in a learned potential", "settings": {"ion": "Cl", "by": "interstitial"}}, "method": {"name": "a search for hops in a learned potential, for the crystal as relaxed in r²SCAN", "program": "UPET 0.3.1, and the DFT code"}, "notes": ["The remaining notes are on the crystal's structure and ground state.", "With spin–orbit coupling a gap in r²SCAN is usually too narrow, so it needn't be nearer the real one than the gap without."], "structure": {"cell": {"a": 6.432, "b": 4.106, "c": 7.758, "beta": 104.89}, "sites": [["Ca", "2e", 0.1727, 0.25, 0.4219], ["Bi", "2e", 0.1769, 0.25, 0.9076], ["O", "2e", 0.9725, 0.25, 0.098], ["O", "2e", 0.9906, 0.25, 0.6454], ["Cl", "2e", 0.5593, 0.25, 0.3187]], "relaxed_in": "r²SCAN", "starting_structure": "a calculated one from the Materials Project"}, "ground_state": {"method": "r²SCAN", "program": "dft", "energy_above_hull_meV_per_atom": 0, "magnetic_order": "none"}, "notes_on_the_results": {"notes": ["No barrier is given for interstitial Cl in all three directions, since the search in the learned potential failed to reach the saddle of a hop that may decide the barrier, and a second search, in PET-OMat, gave no sound path either. So DFT had no sound path to calculate. The search ran in the learned potential PET-MAD, in a supercell of 60 atoms that repeats every 8.7 Å, with the crystal's lattice held. The interstitial and its saddles were then relaxed again in a cell of 240 atoms (17.4 Å), whose energies are given. The potential has no notion of charge. The interstitial can rest in several forms. Form A is a pair of Cl atoms 3.12 Å apart that share one Cl site. Form B, which is as low, is spread out, with 3 Cl atoms off their sites in place of 2, whose sites span 4.11 Å. Energies are counted from the interstitial's lowest form. The interstitial's lowest hops are one from form A to form B, of 0.88 Å, with its saddle at 0.00 eV; one from form A to form A, of 0.75 Å, at 0.02 eV; one from form A to form A, in which 3 atoms move together, by 3.50, 2.12 and 2.12 Å, at 0.72 eV; one from form B to form B, in which 5 atoms move, but not in step, by 3.69, 2.35, 0.88, 0.83 and 0.83 Å, at 0.72 eV; one from form A to form B, in which 4 atoms move together, by 3.99, 2.12, 0.88 and 0.83 Å, at 0.72 eV. Of 40 candidate hops, 30 were followed to a saddle, and 5 of those proved to be several hops in a row. The search dropped 2 of the 40 beforehand, for lying over about 5 eV halfway or for sliding to another resting place. As the potential relaxes them, without DFT, the hops that it followed to a saddle cross the crystal in all three directions at 4.45 eV, which is at best an upper limit. That figure doesn't count as a value. Halfway along, and roughly relaxed by the potential in the smaller cell, one hop whose saddle wasn't reached lies at 3.72 eV. The search broke down there, so that is no result. Its band had its highest image at 4.34 eV when given up, which is no result either. Every barrier, place, length and energy here, but the perfect crystal's, comes from structures that the learned potential relaxed and DFT didn't. Fixed settings of the search for hops, unless a run says otherwise: BFGS relaxes the defect's forms to 0.015 eV/Å or for 150 steps, whichever comes first. Each hop is first relaxed halfway along, in up to 5 of the roomiest ways past the atoms in between. Only hops that may bear on a barrier, and a few more, get a band, by one of those ways. Another way gets one only if its middle lies below that band's top, so a lower way can be missed. A band starts with 5 to 9 images between its ends, and has springs of 1 eV/Å² and the improved tangent. FIRE moves it to 0.3 eV/Å or for 25 steps, and then, with its top image climbing and looser limits for the others, to 0.04 eV/Å or for 80 steps. A band that passes a resting place is split there. A top image that hasn't settled is then moved on its own, by BFGS. A hop is given up if its ends relax to other places, if over 0.12 eV/Å is left on its top image, or if an atom jumps over 2.2 Å between images. In a larger cell BFGS relaxes each form and saddle to 0.01 eV/Å or for 110 steps, with a saddle kept from moving along its unstable mode, or along its band if none is found. It counts as lost there if its fastest atom's distance to one of its 4 nearest neighbours changes by over 0.3 Å. Any band still running 120 minutes into the search is stopped, and so is any relaxation at 180 minutes. Fixed settings of the denser bands in PET-MAD: up to 12 hops that still have no saddle, and may decide the easiest path or the barrier that was asked for, get such bands from two starts, and keep the lower. Those have 7 to 35 images between their ends, whatever number the run has set, and springs of 5 eV/Å². FIRE moves them whole for up to 250 steps, and only then do their top images climb, by BFGS. They are given up 220 minutes into the search, and in this potential the search's other two limits on time are 180 minutes longer than usual. In the supercell the potential has 0.01 eV for the saddle that limits its own easiest path, and on the same structures, with no atom moved, a second potential, PET-OMat, has −0.02 eV.", "The remaining notes are on the crystal's structure and ground state.", "Without spin–orbit coupling, a wide gap in r²SCAN of an oxide of Bi is typically within about 10% of the measured edge of absorption."]}, "run_times": {"this_calculation": ["The learned potential PET-MAD, relaxations and nudged elastic bands for an interstitial's hops, then single points of the smaller cell in PET-OMat (61 atoms, at least 30 paths, minima and saddles relaxed again with 241 atoms): 4.2 h on 16 vCPUs (Intel Xeon).", "The learned potential PET-OMat, relaxations and nudged elastic bands for an interstitial's hops, then single points of the smaller cell in PET-MAD (61 atoms, at least 32 paths, minima and saddles relaxed again with 241 atoms): 12 min on 16 vCPUs (Intel Xeon).", "Together these used 70 vCPU-hours."]}}